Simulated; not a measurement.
{"formula": "NaCd4P3", "space_group": "R-3m", "property": "phonon spectrum", "method": {"name": "harmonic phonons by finite displacements in r²SCAN", "program": "Our DFT code for the forces and phonopy 4.13 for the interpolation, with our own scripts for the force constants and sums", "known_error": "In our tests of r²SCAN, 11 of 136 crystals with a measured structure had an imaginary mode, and in 7 crystals whose lowest mode was at 20i to 73i cm⁻¹, VASP's lay within 9 cm⁻¹ of it."}, "notes": ["The force constants are from frozen waves at 4 distinct wavevectors, on a superlattice that is at least 8 Å across.", "The LO–TO splitting is from Born charges and ε∞ found by perturbation theory in our DFT code with r²SCAN.", "The optical frequencies at Γ are without the shift of the longitudinal modes.", "The zone's boundary is listed only where a wave doubles the cell.", "The dispersion's lines are in the reciprocal axes of the conventional cell, and run from Γ up to the wave that doubles the primitive cell. A point with * is interpolated, which is least sure for the lowest branches, and can make a real mode imaginary. At ζ = 0 the longitudinal modes have their shift for that direction. On a superlattice under 10 Å across, a low mode with * can be off by half or more, as one was in our test of HfVGe. A mode with * that lies below the lowest calculated one may be the interpolation's own error.", "A negative frequency is an imaginary one.", "Wavevectors q are in the reciprocal axes of the conventional cell."], "caution": "Some of these results are doubtful; see the notes after them.", "values": {"has_imaginary_modes": true, "most_imaginary_frequency_cm-1": -24, "most_imaginary_at": "q = (0, 1/2, 1)", "highest_frequency_cm-1": 312, "optical_frequencies_at_gamma_cm-1": [37, 42, 42, 50, 50, 55, 86, 86, 107, 122, 122, 151, 154, 154, 195, 235, 262, 271, 271, 271, 271], "highest_longitudinal_frequency_at_gamma_cm-1": 303, "frequencies_at_zone_boundary_cm-1": {"q = (0, 1/2, 1)": [-24, 41, 43, 43, 54, 68, 69, 78, 86, 110, 120, 120, 135, 137, 151, 168, 185, 236, 237, 262, 294, 295, 309, 311], "q = (1/2, 0, 1/2)": [-19, 25, 41, 51, 54, 67, 68, 78, 85, 110, 117, 120, 128, 138, 164, 168, 184, 228, 242, 261, 294, 295, 310, 311], "q = (0, 0, 3/2)": [23, 23, 33, 33, 38, 48, 52, 52, 64, 85, 85, 100, 123, 123, 154, 154, 176, 209, 262, 265, 270, 270, 272, 272]}, "dispersion_cm-1": {"(ζ, 0, 0)": {"ζ = 0": [0, 0, 0, 37, 42, 45, 50, 50, 55, 86, 86, 107, 122, 125, 151, 154, 195, 201, 235, 262, 271, 271, 271, 303], "ζ = 3/8*": [-13, 25, 42, 53, 54, 68, 69, 75, 85, 109, 112, 120, 121, 139, 156, 168, 180, 230, 237, 260, 291, 291, 305, 311], "ζ = 3/4*": [18, 32, 40, 42, 49, 63, 66, 73, 84, 98, 100, 105, 119, 133, 151, 171, 173, 219, 242, 257, 282, 283, 296, 307], "ζ = 9/8*": [16, 29, 30, 43, 47, 52, 55, 67, 74, 81, 88, 93, 121, 126, 155, 159, 187, 202, 245, 257, 274, 275, 283, 298], "ζ = 3/2": [-24, 41, 43, 43, 54, 68, 69, 78, 86, 110, 120, 120, 135, 137, 151, 168, 185, 236, 237, 262, 294, 295, 309, 311]}, "(ζ, ζ, 0)": {"ζ = 0": [0, 0, 0, 37, 42, 45, 50, 50, 55, 86, 86, 107, 122, 125, 151, 154, 195, 201, 235, 262, 271, 271, 271, 303], "ζ = 1/6*": [-12, 23, 48, 51, 58, 66, 72, 78, 86, 100, 100, 106, 123, 135, 150, 170, 181, 229, 231, 256, 286, 286, 299, 308], "ζ = 1/4*": [-23, 24, 61, 62, 64, 68, 70, 87, 91, 106, 110, 114, 130, 144, 147, 168, 203, 233, 235, 250, 294, 294, 308, 311], "ζ = 1/3*": [-28, 32, 59, 65, 67, 69, 72, 95, 96, 106, 113, 114, 138, 142, 143, 168, 226, 227, 239, 239, 296, 296, 311, 312], "ζ = 1/2": [-24, 41, 43, 43, 54, 68, 69, 78, 86, 110, 120, 120, 135, 137, 151, 168, 185, 236, 237, 262, 294, 295, 309, 311]}, "(0, 0, ζ)": {"ζ = 0": [0, 0, 0, 42, 42, 50, 50, 55, 63, 86, 86, 107, 122, 122, 154, 154, 172, 209, 262, 264, 271, 271, 271, 271], "ζ = 3/8*": [7, 7, 12, 41, 41, 50, 50, 55, 64, 86, 86, 106, 122, 122, 154, 154, 173, 209, 262, 264, 271, 271, 272, 272], "ζ = 3/4*": [14, 14, 23, 38, 38, 51, 51, 53, 64, 86, 86, 103, 123, 123, 154, 154, 174, 209, 262, 264, 271, 271, 272, 272], "ζ = 9/8*": [20, 20, 33, 35, 35, 50, 52, 52, 64, 86, 86, 101, 123, 123, 154, 154, 175, 209, 262, 265, 271, 271, 272, 272], "ζ = 3/2": [23, 23, 33, 33, 38, 48, 52, 52, 64, 85, 85, 100, 123, 123, 154, 154, 176, 209, 262, 265, 270, 270, 272, 272]}}, "density_of_states": {"bin_width_cm-1": 20, "percent_of_modes": [2, 5, 10, 13, 8, 10, 7, 5, 5, 2, 1, 6, 6, 2, 8, 7], "percent_imaginary": 2.5}, "mean_frequency_cm-1": null, "zero_point_energy_meV_per_atom": null, "vibrational_entropy_J_per_K_mol_atoms": null, "isochoric_heat_capacity_J_per_K_mol_atoms": null}, "structure": {"cell": {"a": 4.346, "c": 33.447}, "sites": [["Na", "3a", 0, 0, 0], ["Cd", "6c", 0, 0, 0.2005], ["Cd", "6c", 0, 0, 0.4018], ["P", "3b", 0, 0, 0.5], ["P", "6c", 0, 0, 0.278]], "relaxed_in": "r²SCAN", "starting_structure": "a calculated one from the Open Quantum Materials Database"}, "ground_state": {"method": "r²SCAN", "program": "our DFT code", "energy_above_hull_meV_per_atom": 0, "magnetic_order": "none"}, "notes_on_the_results": {"notes": ["There are imaginary modes at 2 of the 4 wavevectors that were calculated. The lowest calculated mode is 24i cm⁻¹ at q = (0, 1/2, 1). It has 93% of its kinetic energy on Cd. Cd moves furthest. So the crystal would probably distort at 0 K, unless zero-point motion prevents it. Heat can make such a structure stable, which harmonic phonons can't show.", "The sums over the modes don't count as values, since they need every mode to be real. With every imaginary mode, which is 2.5% of all, taken as a real one of the same size, the sums over the zone give a mean frequency of 145 cm⁻¹, a zero-point energy of 27.1 meV per atom, and at 298 K an entropy of 40.8 and a heat capacity of 23.6 J/(K·mol of atoms).", "The remaining notes are on the crystal's structure and ground state.", "In r²SCAN, a gap as narrow as this crystal's is often half the real one, or less."]}, "run_times": {"this_property": ["Our DFT code, r²SCAN single point (8 atoms, 392 k-points): 13 s on 4 vCPUs (AMD EPYC).", "Our DFT code, r²SCAN single point, 33 runs: from 15 s (8 atoms, 392 k-points) to 66 s (16 atoms, 196 k-points) on 16 vCPUs, summing to 16 min.", "Our DFT code, r²SCAN DFPT permittivity and Born charges with their ground state (8 atoms, 338 k-points, further k-points of its own for the field's response): 77 s on 16 vCPUs (AMD EPYC).", "phonopy, phonon spectrum and thermal properties from given force constants (8 atoms): 3 s on 4 vCPUs (AMD EPYC).", "phonopy, phonon density of states from given force constants (8 atoms): 2 s on 4 vCPUs (AMD EPYC).", "phonopy, phonon dispersion from given force constants (8 atoms): 2 s on 4 vCPUs (AMD EPYC).", "Together these used 4.7 vCPU-hours."]}}